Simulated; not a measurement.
{"series": "The residual resistivity of aluminides with Zr on sites of Al, about 6 for each 100 of all the crystal's sites", "what_changes": "the host", "about": "These values are gathered from the members' own records, and the series may have further members that aren't given here. A pair of members is compared in the methods that have both. The methods disagree on it if two put it in opposite orders, each by more than any stated margin, and it's otherwise too close to tell if one is within that margin. Signs are counted likewise. A percentage is null where the mean size is within the margin. Agreement between methods doesn't show that they're right.", "quantities": [{"quantity": "the residual resistivity, in µΩ·cm", "methods_and_checks": ["The Kubo–Greenwood formula on plane-wave DFT in VASP, with our own extrapolation from an added scattering rate η to none, in three random supercells of about 200 sites, with their atoms at rest after relaxations by a learned potential and then PBEsol. The cells' scatter leaves a value unsure by several per cent or more, in all the methods alike, so close members' order is unsure. We didn't calculate whether a crystal would hold so much disorder. We compared about 680 of our results with about 3 defects for each 100 sites, in PBEsol, with the dilute limit by another method and program, which they needn't match exactly. In hosts with ample carriers, about 530 defects with no spin gave a median of 0.99 times that limit, with four fifths between 0.78 and 1.22 times, and all between 0.3 and 2.5. Another 70 weak scatterers, whose limit is under 5 µΩ·cm, gave 0.8 to 2.3 times, and 34 that were run with spin 0.2 to 1.9. In semimetals and other hosts with few carriers, 46 gave 0.1 to 3.3 times. That leaves out the cases that we call unresolved and ten whose guests lay in another place, and no larger amount was compared. The functionals share these errors, so their spread is no bound on them. This method narrowly passed its lab check on crystals. r²SCAN (or PBEsol, for three with moments) was off by a factor of 1.32 on average, where our limit for passing is 1.35, against the measured residual resistivities of 21 crystals with 2 to 26% of vacancies or solutes. It gave 0.6 to 1.3 times the measured value, but 3.5 times for one nitride whose perfect crystal is unstable. It put in the right order all ten pairs that differ only in amount, and whose measured values differ by over 20%. None had interstitials or exchanged atoms, and none was of NiAl, TiN, Ru, Mo, Rh or Ir."], "members": [{"member": "CuAl2 (θ phase), with 6.2 for each 100 of all its sites, which is 9% of its Al sites", "note": "In the relaxation up to 11 of a cell's atoms on sites moved by over 0.6 Å, so many of its defects may have changed their form, and the name says only how they began. A relaxation stopped early, with forces of up to 0.16 eV/Å and pressures of up to 0.2 GPa.", "r²SCAN": 70.5, "PBEsol": 69.7, "LDA": 69.6}, {"member": "NiAl (CsCl type), with 6.1 for each 100 of all its sites, which is 12% of its Al sites", "r²SCAN": 48.6, "PBEsol": 49.4, "LDA": 49.8}, {"member": "RuAl (CsCl type), with 6.1 for each 100 of all its sites, which is 12% of its Al sites", "r²SCAN": 25.2, "PBEsol": 25.4, "LDA": 25.4}], "agreement": {"margin": 2.0, "all methods": {"on_each_member's_sign": {"agree": 3, "disagree": 0}, "on_each_pair's_order": {"agree": 3, "disagree": 0}}, "PBEsol against r²SCAN": {"on_each_member's_sign": {"agree": 3, "disagree": 0}, "on_each_pair's_order": {"agree": 3, "disagree": 0}, "mean_difference": 0.0667, "mean_absolute_difference_as_percent_of_the_mean_size": 1.2, "mean_absolute_difference_in_changes_between_members_as_percent_of_their_mean_size": 3.5}, "LDA against r²SCAN": {"on_each_member's_sign": {"agree": 3, "disagree": 0}, "on_each_pair's_order": {"agree": 3, "disagree": 0}, "mean_difference": 0.167, "mean_absolute_difference_as_percent_of_the_mean_size": 1.6, "mean_absolute_difference_in_changes_between_members_as_percent_of_their_mean_size": 4.6}}}]}